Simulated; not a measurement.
{"step": "Co(CH3)Cl* + H* → CoCl* + CH4*", "face": "CoAl(110)", "about": "Part of a network of reactions for the thermal atomic layer deposition of CoAl on itself. The slab was cut from the crystal at rev-vdW-DF2's lattice (a = 2.839 Å), and is 6.2 Å thick, with its lowest 50% of atoms held and Al and Co outermost. It's the face that NiAl and RhAl have lowest in rev-vdW-DF2, and its surface energy is 5% above that of CoAl's own lowest, (210), at the middle of the film's range of chemical potentials. In rev-vdW-DF2's tests of this slab with Cl, CO and an adatom, a finer k-mesh than the energies' moved an energy of adsorption by up to 0.02 eV (0.8%), a wider cell (where the site was the same) by 0.006 eV (0.3%), and more held layers by 0.04 eV (1.9%), where the percentages are of those energies' mean size. The clean slab has no moment in rev-vdW-DF2, but r²SCAN+rVV10 has a magnetic state that is 41 meV an atom lower, which isn't used.", "method": "Plane-wave PAW DFT in our DFT code. rev-vdW-DF2 made the structures and vibrations, from starts that learned potentials proposed, and r²SCAN+rVV10, optB88-vdW and RPBE are single points on those structures. optB88-vdW is close kin to rev-vdW-DF2, so their agreement shows little, and RPBE has no dispersion, so it binds large fragments too weakly. A star marks what is adsorbed. Each fragment is alone in its cell on a clean face, where a film that grows is crowded and rough. Energies are electronic, with no zero-point energy unless they say so. The slab is Al32Co32, with its lowest 32 atoms held, in a cell of 0.91 nm² by 25 Å, with a dipole correction. Its k-mesh is 2×2 shifted for structures and 3×3 shifted for energies, which are extrapolated from a Gaussian smearing of 0.2 eV. Each energy had a search for lower electronic states. rev-vdW-DF2's also tested for a magnet, and the other methods have spin only where it found one. Wavenumbers are with the slab held still, so by the reduced mass the stretch of a bond to one of its atoms is too low, by up to about half where that atom is much the lighter. Reactants and products are each at their lowest found, and apart, from runs that aren't among those timed here. Atoms count as bonded within 1.22 times the sum of their covalent radii plus 0.1 Å, and hollows of different stacking aren't told apart.", "search": "The learned potential PET-MAD began 36 scans and 80 guesses with the bonds half made, and refined the lowest, which it also tried at 24 other places. Another learned potential climbed from 32 copies of the lowest tops. DFT tried 3 of the lowest paths, and a lower one may exist. Moves between sites and conformers are taken to be faster than the step. One calculator jumped between all these structures, which is the likely cause of any warning on its trajectory's energy.", "known_errors": ["Against 15 barriers of small molecules on Ru, Rh, Ir and NiAl, derived from measurements (three are those of functionals that match molecular beams, one of them RPBE), the mean absolute error was 0.41 eV (46% of the mean size) in rev-vdW-DF2, 0.50 (55%) in r²SCAN+rVV10, 0.35 (39%) in optB88-vdW and 0.16 (18%) in RPBE. On average rev-vdW-DF2 put the 7 from the gas 0.56 eV (77%) too low, the 5 splittings on the surface 0.29 eV (31%) too low and the 3 recombinations 0.28 eV (22%) too high. In rev-vdW-DF2, 29 differences between them of over 0.2 eV (0.87 on average) were 58% off, and 86% had the right sign. So rev-vdW-DF2 missed our pass mark (0.2 eV and 25%, with differences under 50% off and 85% right in sign). RPBE met it. Trends between faces are barely tested. No measured case had a halogen, a precursor or a large ligand, or was on Mo or a silicide.", "In all 26 whole reactions that were checked against tabulated enthalpies (of metal halides, carbonyls and RuO₄), all four methods put the way from the gaseous precursor to the film too far uphill, by a mean 1.6 to 1.9 eV a molecule (47% to 57% of the mean size). Their spread doesn't show this error, and how it's shared among the steps is unknown.", "A random 162 steps were searched again on PET-MAD alone, about three times as hard and from another seed. In rev-vdW-DF2 its top was over 0.1 eV lower (about 14% of a typical barrier) in 24, and that much higher in 11. Only 10 of the lower ones were converged saddles that lead to the products, and those were at most 0.5 eV lower.", "As a test of the program alone, VASP made r²SCAN+rVV10 single points on the same structures for 1099 steps of smaller fragments without spin. Its barriers differed from our DFT code's by a mean 0.004 eV (0.6% of their mean size), and by at most 0.03."], "outcome": "The top is a saddle that was converged on DFT's forces, with a negative curvature along its mode. DFT relaxations from its two sides gave the structures before and after it. Those could stop at 0.05 eV/Å, so either may be a shelf and no true minimum. It's the highest point of a path of several stages, not all of which DFT followed.", "top_above_the_reactants_eV": {"rev-vdW-DF2": 0.62, "r²SCAN+rVV10": 0.75, "optB88-vdW": 0.55, "RPBE": 0.4, "range": "0.35 eV, 60% of their mean size (0.20 eV without RPBE)"}, "reaction_energy_eV": {"rev-vdW-DF2": -0.04, "optB88-vdW": -0.2, "RPBE": -0.81, "signs": "differ"}, "rates": {"about": "By transition-state theory, at kT/h over the highest in free energy of the top and the two sides, with no tunnelling, diffusion or count of equivalent paths. Where two fragments meet, a constant is per site, and is to be multiplied by both coverages. The adsorbate's atoms vibrate harmonically on a rigid slab, with imaginary modes and those under 50 cm⁻¹ raised to that, which understates the entropy of what is loosely bound.", "°C": [200, 300, 400], "forward": {"rev-vdW-DF2_zero_point_change_to_the_top_eV": 0.01, "rev-vdW-DF2_prefactor_over_the_top_at_300_°C_per_s": "3.7e+13", "log10_rate_constant_per_s": {"rev-vdW-DF2": [6.7, 8.0, 8.9], "r²SCAN+rVV10": [5.4, 6.9, 7.9], "optB88-vdW": [7.4, 8.6, 9.4], "RPBE": [9.0, 9.9, 10.5], "range": [3.6, 3.0, 2.6], "range_without_RPBE": [2.0, 1.7, 1.5]}}, "backward": {"rev-vdW-DF2_zero_point_change_to_the_top_eV": -0.11, "rev-vdW-DF2_prefactor_over_the_top_at_300_°C_per_s": "7.3e+09", "log10_rate_constant_per_s": {"rev-vdW-DF2": [4.0, 5.0, 5.7], "r²SCAN+rVV10": [6.3, 6.9, 7.3], "optB88-vdW": [3.0, 4.2, 5.0], "RPBE": [-1.9, 0.1, 1.5], "range": [8.2, 6.8, 5.8], "range_without_RPBE": [3.3, 2.7, 2.3]}}}, "in_rev-vdW-DF2": {"apart": {"Co(CH3)Cl*": "Co to 2 Al and 2 Co; C to 1 Co; Cl to 1 Co", "H*": "H to 2 Co", "CoCl*": "Co to 2 Al and 2 Co", "CH4*": "no bond to the slab"}, "along_the_path": {"before": {"eV_against_the_top_on_the_structures_mesh": -0.17, "parting_Co1–C2_Å": 1.96, "forming_C2–H7_Å": 2.17, "bonded": "Co to 2 Al and 2 Co; Cl to 1 Co; H to 1 Co"}, "top": {"eV_against_the_top_on_the_structures_mesh": 0.0, "parting_Co1–C2_Å": 2.01, "forming_C2–H7_Å": 1.51, "bonded": "Co to 2 Al and 2 Co; Cl to 1 Co"}, "after": {"eV_against_the_top_on_the_structures_mesh": -0.2, "parting_Co1–C2_Å": 2.38, "forming_C2–H7_Å": 1.14, "bonded": "Co to 2 Al and 2 Co; Cl to 1 Co"}}, "at_the_top": {"bonds_to_the_slab_Å": {"Co1–Al(s)": [2.31, 2.31], "Co1–Co(s)": [2.49, 2.65], "Cl6–Co(s)": [2.29]}, "own_bonds_Å": {"Co1–C2": 2.01, "C2–H3": 1.1, "C2–H4": 1.1, "C2–H5": 1.1, "Co1–Cl6": 2.21, "Co1–H7": 1.54}, "bader_charge_e": -0.99, "bader_charges_e": {"Co1": -0.31, "C2": -0.2, "H3": 0.04, "H4": 0.04, "H5": 0.03, "Cl6": -0.53, "H7": -0.05}, "work_function_eV": {"clean": 5.0, "with_it": 4.79}, "d_band_centre_of_the_bonded_atoms_when_clean_eV": -0.72, "moment_of_the_cell_μB": 1.03, "largest_move_of_a_slab_atom_Å": 0.18, "wavenumbers_cm-1": "725i 61 79 81 163 169 184 199 201 286 359 475 768 852 1184 1372 1406 1770 2929 3023 3031", "structure_Å": "Co1 0.00 0.00 1.58; C2 0.96 -0.69 3.21; H3 1.15 0.29 3.68; H4 0.10 -1.21 3.66; H5 1.86 -1.32 3.32; Cl6 -1.72 1.20 2.25; H7 1.25 -0.89 1.74; Al(s) -1.00 -1.19 -0.12; Al(s) 0.79 1.34 -0.12; Co(s) 1.50 -1.06 -0.10; Co(s) -1.71 1.21 -0.04"}}, "doubts": ["Some of these results are doubtful; see the notes after them."], "notes_on_the_results": {"doubts": ["Co(CH3)Cl* has a moment, but r²SCAN+rVV10 would make the whole slab a magnet. So that method ran without spin, and its energy includes rev-vdW-DF2's change with spin, of -0.01 eV.", "CoCl* has a moment, but r²SCAN+rVV10 would make the whole slab a magnet. So that method ran without spin, and its energy includes rev-vdW-DF2's change with spin, of -0.49 eV.", "CoCl* had the program's warning on its electronic state: lower energy magnetic state.", "The top has a moment, but r²SCAN+rVV10 would make the whole slab a magnet. So that method ran without spin, and its energy includes rev-vdW-DF2's change with spin, of -0.04 eV."]}, "run_times": ["a search for a fragment's poses with the learned potential PET-MAD (70 atoms): 577 s on 16 vCPUs (AMD EPYC).", "a search for a step's saddles with the learned potential PET-MAD (71 atoms): 3,462 s on 16 vCPUs (AMD EPYC).", "rev-vdW-DF2 search for a saddle and its ends in our DFT code, with the learned potential PET-MAD choosing the steps (71 atoms): 5,984 s on 16 vCPUs (AMD EPYC).", "rev-vdW-DF2 relaxation of a slab in our DFT code (64 atoms): 17 s on 16 vCPUs (AMD EPYC).", "rev-vdW-DF2 single point on a slab in our DFT code, with a search for lower electronic states, 4 runs (64 to 71 atoms): 11 to 250 s each on 16 vCPUs (AMD EPYC).", "r²SCAN+rVV10 single point on a slab in our DFT code, with a search for lower electronic states, 2 runs (64 to 71 atoms): 66 to 119 s each on 16 vCPUs (AMD EPYC).", "optB88-vdW single point on a slab in our DFT code, with a search for lower electronic states, 2 runs (64 to 71 atoms): 23 to 315 s each on 16 vCPUs (AMD EPYC).", "RPBE single point on a slab in our DFT code, with a search for lower electronic states, 2 runs (64 to 71 atoms): 18 to 434 s each on 16 vCPUs (AMD EPYC).", "searches for saddles and their ends with a learned potential, and not DFT (71 atoms): 18 s on one shared H100.", "rev-vdW-DF2 force constants of an adsorbate by finite differences in our DFT code, 2 runs (71 atoms): 270 to 391 s each on 16 vCPUs (AMD EPYC)."]}